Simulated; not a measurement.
{"formula": "CaY2Sb2", "space_group": "P4/mbm", "property": "Mössbauer parameters", "of": {"nucleus": "121Sb"}, "method": {"name": "r²SCAN+rVV10", "program": "dft", "known_error": "In our tests its isomer shifts missed 16 measured ones by 0.5 mm/s on average, and its quadrupole couplings missed 83 measured ones of various elements, three of them Sb's, by 10% in the median."}, "notes": ["The parameters are for atoms at rest. Velocities are for the γ ray of 37.13 keV. The coupling is eQVzz, for the ground level's tabulated quadrupole moment Q of −543 mb (Stone, IAEA, INDC(NDS)-0833, 2021).", "The isomer shift is against InSb, from the density at the nucleus by a straight line that is fitted to the measured shifts of 16 sites. In our tests that line put InSb itself at +0.47 mm/s, and not at zero. How well it ranks similar crystals hasn't been tested.", "Spin–orbit coupling is left out, which can move the gradients at and beside Sb. In our tests it moved some heavy elements' by next to nothing, and Bi's in Bi₂Se₃ by over half."], "structure": {"cell": {"a": 8.278, "c": 4.165}, "sites": [["Ca", "2a", 0, 0, 0], ["Y", "4h", 0.153, 0.653, 0.5], ["Sb", "4g", 0.3502, 0.8502, 0]], "relaxed_in": "r²SCAN+rVV10", "starting_structure": "a calculated one from the Alexandria database"}, "values": {"sites": {"Sb": {"isomer_shift_mm_per_s": 1.48, "quadrupole_coupling_mm_per_s": -0.29, "Vzz_1e21_V_per_m2": 0.65, "asymmetry": 0.09, "Vzz_axis": "at right angles to c"}}}, "ground_state": {"method": "r²SCAN+rVV10", "program": "dft", "energy_above_hull_meV_per_atom": 72, "magnetic_order": "none"}, "notes_on_the_results": {"notes": ["By Löwdin's projections, Sb's valence shell holds 1.52 s and 3.97 p electrons, of which the p orbital along the axis of Vzz holds 1.29 electrons, and the two across it 1.34 each on average. These counts move charge from anions to cations, so they compare only between sites with like neighbours, and to about 0.03 electron. In our tests an imbalance of under 0.2 electron followed the gradient poorly. In a few test crystals an s electron was worth about −19 mm/s of shift, and a p electron +1."]}, "run_times": {"this_property": ["r²SCAN+rVV10 single point with electric field gradients, 2 runs (10 atoms): 12 s (648 k-points) and 18 s (1,372 k-points) on 16 vCPUs (AMD EPYC).", "r²SCAN+rVV10 single point (10 atoms, 300 k-points): 27 s on 4 vCPUs (AMD EPYC).", "Together these used 9.8 vCPU-minutes."]}}